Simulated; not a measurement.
{"formula": "NaTl2AgI4", "space_group": "P2/m", "property": "refractive index and optical absorption", "method": {"name": "r²SCAN+rVV10 by independent particles, moved to HSE06's gap, without excitons, local fields, phonons or spin–orbit coupling", "program": "dft", "known_error": "In our tests on 54 crystals with direct gaps over 1.2 eV, it missed the refractive index measured below the gap by 3% on average, while Abbe numbers were about a quarter too high, and absorption near the edge was often only half the measured."}, "notes": ["If p, d or f levels of Tl and I form a band edge, spin–orbit coupling mixes them, which can shrink the spread between polarisations.", "The onsets share the error of HSE06's gap. In our tests on ten halides of Tl or Pb, HSE06 without spin–orbit coupling missed the measured gap by 0.3 eV on average, either way.", "In our tests on five halides of Tl or Pb, HSE06's gap with the coupling was 0.4 to 1.0 eV narrower than the measured one.", "Coordinates of k are in the reciprocal axes of the conventional cell.", "The remaining notes are on the crystal's structure and ground state.", "r²SCAN+rVV10 puts Cu's and Ag's filled d levels too high, so such a compound's gap is typically 1 to 2 eV too narrow, and can close.", "With spin–orbit coupling a gap in r²SCAN+rVV10 is usually too narrow, so it needn't be nearer the real one than the gap without."], "caution": "Some of these results are doubtful; see the notes after them.", "structure": {"cell": {"a": 7.886, "b": 4.545, "c": 8.344, "beta": 108.41}, "sites": [["Na", "1a", 0, 0, 0], ["Tl", "1f", 0, 0.5, 0.5], ["Tl", "1g", 0.5, 0, 0.5], ["Ag", "1e", 0.5, 0.5, 0], ["I", "2m", 0.2701, 0, 0.7873], ["I", "2n", 0.2461, 0.5, 0.2173]], "relaxed_in": "r²SCAN+rVV10", "starting_structure": "a calculated one from the Alexandria database"}, "values": {"refractive_index_at_long_wavelengths": 2.33, "electronic_permittivity": 5.41, "refractive_index_at_589_nm": 2.49, "refractive_index_at_589_nm_by_polarisation": {"along b": 2.44, "along a": 2.44, "perpendicular to the ab plane": 2.59}, "birefringence_at_long_wavelengths": 0.112, "birefringence_at_589_nm": 0.155, "abbe_number": 10, "onset_of_direct_absorption_at_1_per_μm_eV": 3.24, "onset_above_band_gap_eV": 0.44, "onset_of_direct_absorption_at_10_per_μm_eV": 3.44, "direct_absorption_at_589_nm_per_μm": 0, "efficiency_of_an_ideal_solar_cell_0.5_μm_thick_by_direct_absorption_percent": 3.8}, "ground_state": {"method": "r²SCAN+rVV10", "program": "dft", "energy_above_hull_meV_per_atom": 44, "magnetic_order": "none"}, "notes_on_the_results": {"notes": ["Every transition is moved up by 0.35 eV, which makes the least direct gap 2.85 eV, as in HSE06. The band gap in HSE06 is 2.80 eV, and without phonons nothing is absorbed between the two.", "The transition across r²SCAN+rVV10's least direct gap, at the zone-boundary point k = (0, 0, 0.5), is allowed: its Kane energy 2|p|²/m is 1.23 eV, as a mean over polarisations.", "Direct absorption that is under 1 per μm, but can still matter in a thick piece, begins at the least direct gap of 2.85 eV.", "Some polarisation reaches 1 per μm at 2.90 eV, and at 3.33 eV all of them do, a spread of 0.43 eV. The first polarisation lies perpendicular to the ab plane and the last along a, 88° apart.", "Up to 10 eV, the mean ε₂, smoothed by 0.1 eV, has peaks of 9.7 at 5.3 eV and 4.3 at 7.8 eV.", "Sunlight (AM1.5G) offers 3.1 mA/cm² above the band gap of 2.80 eV, of which a film 500 nm thick on a mirror, with no reflection at its front, absorbs 1.7. With only the radiative loss of a perfect absorber with that gap, a film's efficiency would be 3.8%.", "Spin–orbit coupling, which is left out, narrows the least direct gap by 0.27 eV, and may move the onsets by as much. The Abbe number would be lower, with the edge so near to blue light."]}, "run_times": {"this_property": ["HSE06 single point with band energies (8 atoms, 45 k-points, bands at 9 k-points): 25 s on 16 vCPUs (Intel Xeon).", "r²SCAN+rVV10 single point with independent-particle optics (8 atoms, 54 k-points, 110 bands, k·p interpolation between the k-points): 1.9 min on 4 vCPUs (Intel Xeon).", "r²SCAN+rVV10 single point with independent-particle optics (8 atoms, 54 k-points, 1 k-point for the optics, 17 empty bands): 32 s on 4 vCPUs (Intel Xeon).", "Together these used 16 vCPU-minutes."]}}